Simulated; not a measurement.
{"formula": "Rb2Mo(IO3)6", "space_group": "R-3", "property": "electric field gradients and quadrupole couplings", "method": {"name": "r²SCAN", "program": "dft", "known_error": "In our tests on 74 crystals, none a known magnet or with a U, 83 quadrupole couplings lay typically 10% from the measured ones, but small ones can be far off, and in four salts with nearly degenerate d orbitals Fe's Mössbauer splittings were mostly 1.6 to 3 times too large."}, "notes": ["The gradients are for atoms at rest. Vzz is the tensor's principal value of largest size. A coupling is the size of eQVzz/h, for the isotope's tabulated quadrupole moment Q (Stone, IAEA, INDC(NDS)-0833, 2021). A site's number counts its element's sites in the structure's order.", "Spin–orbit coupling is left out, which can move the gradients at and beside I. In our tests it moved some heavy elements' by next to nothing, and Bi's in Bi₂Se₃ by over half.", "The gradients are those of the magnetic state, whose order, uneven filling of the orbitals or slight distortion can give a site a gradient or an asymmetry that the structure's symmetry forbids. Where it makes a site's atoms differ, the largest is given. An NQR line leaves out the hyperfine field of that order, which would split it.", "The remaining notes are on the crystal's structure and ground state.", "r²SCAN can choose the wrong magnetic order, or give one to a crystal that really has none."], "caution": "The crystal's structure or ground state is in some doubt; see the notes after the results.", "structure": {"cell": {"a": 11.508, "c": 11.505}, "sites": [["Rb", "6c", 0, 0, 0.3329], ["Mo", "3a", 0, 0, 0], ["I", "18f", 0.0182, 0.4063, 0.7772], ["O", "18f", 0.0467, 0.5739, 0.3599], ["O", "18f", 0.0663, 0.5413, 0.122], ["O", "18f", 0.074, 0.1612, 0.1048]], "relaxed_in": "r²SCAN", "starting_structure": "a measured one from the Crystallography Open Database"}, "values": {"sites": {"Rb": {"Vzz_1e21_V_per_m2": 4.11, "asymmetry": 0.0, "isotope": "87Rb", "quadrupole_coupling_size_MHz": 13.3, "highest_NQR_line_MHz": 6.63}, "Mo": {"Vzz_1e21_V_per_m2": 14.5, "asymmetry": 0.0, "isotope": "95Mo", "quadrupole_coupling_size_MHz": 7.7, "highest_NQR_line_MHz": 2.31}, "I": {"Vzz_1e21_V_per_m2": -54.2, "asymmetry": 0.31, "Vzz_axis": "at 54° to its shortest bond (to O)", "isotope": "127I", "quadrupole_coupling_size_MHz": 902, "highest_NQR_line_MHz": 266}, "O1": {"Vzz_1e21_V_per_m2": 14.2, "asymmetry": 0.07, "isotope": "17O", "quadrupole_coupling_size_MHz": 8.79, "highest_NQR_line_MHz": 2.63}, "O2": {"Vzz_1e21_V_per_m2": 15.5, "asymmetry": 0.15, "isotope": "17O", "quadrupole_coupling_size_MHz": 9.6, "highest_NQR_line_MHz": 2.87}, "O3": {"Vzz_1e21_V_per_m2": 12.9, "asymmetry": 0.19, "isotope": "17O", "quadrupole_coupling_size_MHz": 7.96, "highest_NQR_line_MHz": 2.37}}}, "ground_state": {"method": "r²SCAN", "program": "dft", "energy_above_hull_meV_per_atom": 57, "magnetic_order": "antiferromagnetic"}, "notes_on_the_results": {"notes": ["By Löwdin's projections, I's p orbital along the axis of Vzz holds 1.14 electrons, and the two across it 0.85 each on average. These counts move charge from anions to cations, so they compare only between sites with like neighbours, and to about 0.03 electron. In our tests such counts followed large changes of a gradient, but not always those of about 10%.", "The remaining notes are on the crystal's structure and ground state.", "Without a U, the gap in r²SCAN of a compound with moments on an open d shell can be several times too narrow."]}, "run_times": {"this_property": ["r²SCAN single point with electric field gradients (54 atoms, 50 k-points, spin-polarised): 94 s on 16 vCPUs (AMD EPYC).", "r²SCAN single point (54 atoms, 50 k-points, spin-polarised): 1.8 min on 16 vCPUs (AMD EPYC).", "Together these used 54 vCPU-minutes."]}}